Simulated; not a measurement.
{"formula": "Ca2CuIn8", "space_group": "P4/mmm", "property": "orbital make-up of the electronic states", "method": {"name": "r²SCAN, with Löwdin's projections of the states", "program": "our DFT code", "known_error": "In our tests on 61 crystals, our DFT code and VASP agreed within 0.05 eV on a centre and 1 point on a share nine times in ten, but another choice of orbitals often changes a share by 10 to 60% of itself, and typically moves a centre by 0.1 eV, or by 0.3 for an early metal's d and 0.7 for a metal's p."}, "notes": ["Our DFT code projects the states on free atoms' orbitals, made orthogonal by Löwdin's method, and our own script averages over energy, so counts and shares are approximate.", "A shell's centre is the mean energy of the middle 80% of its filled states, over all its element's atoms, and its marks are the means around their 10% and 90% points. Its count includes its share of the bonds, so a formally empty shell has one too.", "Energies are from the Fermi level, and states are counted down to −12 eV, or −17 for In 5s and In 5p. A shell may have gaps between its marks, so its centre is a mean and needn't be a level. Weight in a distant band can pull a mark far out, and the centre too.", "Densities of states are of both spins, and are converged to about 5%, except beside narrow peaks and in dips. Those at the Fermi level are averaged over about 0.1 eV, so beside a steep edge they take in its tail.", "The rest of the states lies in shells that aren't named, such as most elements' outer s, or in no orbital, as between the atoms. Most metals' empty p shells aren't projected on, so their neighbours' counts and shares take in part of that weight.", "The empty d shell of Ca is projected on for the shares, and not for the counts.", "The d shell of Ca is wide enough to take in part of the neighbours' states, so its weight at the Fermi level can be too high.", "These states are calculated without spin–orbit coupling, which would split In 5p."], "structure": {"cell": {"a": 4.697, "c": 12.119}, "sites": [["Ca", "2g", 0, 0, 0.309], ["Cu", "1a", 0, 0, 0], ["In", "2e", 0, 0.5, 0.5], ["In", "2h", 0.5, 0.5, 0.3031], ["In", "4i", 0, 0.5, 0.1233]], "relaxed_in": "r²SCAN", "starting_structure": "a calculated one from the Alexandria database"}, "values": {"filled_shells": {"Cu 3d": {"electrons_per_atom": 9.7, "centre_eV": -3.52, "lower_mark_eV": -4.1, "upper_mark_eV": -2.8}, "In 5s": {"electrons_per_atom": 1.3, "centre_eV": -5.28, "lower_mark_eV": -8.3, "upper_mark_eV": -1.5}, "In 5p": {"electrons_per_atom": 2.1, "centre_eV": -2.99, "lower_mark_eV": -7.1, "upper_mark_eV": -0.6}}, "states_at_the_fermi_level_per_eV_per_atom": 0.4, "mean_states_per_eV_per_atom_in_ranges_from_the_fermi_level": {"−1.5 to 0 eV": 0.42, "−0.3 to 0 eV": 0.41, "0 to 0.3 eV": 0.4, "0 to 1.5 eV": 0.4}, "shares_at_the_fermi_level_percent": {"In 5p": 59, "Ca 3d": 17, "In 5s": 17, "Cu 3d": 3, "the rest": 4}, "states_at_the_fermi_level_per_eV_per_atom_of_its_element": {"Ca 3d": 0.39, "Cu 3d": 0.12, "In 5s": 0.096, "In 5p": 0.32}}, "ground_state": {"method": "r²SCAN", "program": "our DFT code", "energy_above_hull_meV_per_atom": 30, "magnetic_order": "none"}, "notes_on_the_results": {"notes": ["Within 1.5 eV of the Fermi level the density of states, per eV and atom and averaged over about 0.1 eV, is highest (0.50) at +1.05 eV. Within 1.5 eV of the Fermi level it is lowest (0.34) at +1.25 eV."]}, "run_times": {"this_property": ["Our DFT code, r²SCAN single point with density of states, 2 runs (11 atoms, 192 k-points, 1,176-point k-mesh for the density of states): 20 to 28 s each on 16 vCPUs (AMD EPYC).", "Of these, the runs added for the analysis of the shells (methods run: r²SCAN) used 5.3 vCPU-minutes.", "Of these, the runs added for the analysis of the Fermi level (methods run: r²SCAN) used 7.5 vCPU-minutes.", "A calculation may also rest on runs that weren't added for it."]}}